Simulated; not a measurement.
{"title": "The residual resistivity of Cu (fcc) with Ir on sites of Cu, 2.9 for each 100 of all its sites", "composition, at.%": {"Cu": 97.1, "Ir": 2.9}, "the perfect crystal": "Cu (fcc), Fm-3m (225)", "series": ["The residual resistivity of Cu (fcc) with Ir on sites of Cu", "The residual resistivity of Cu (fcc) with defects, about 3 for each 100 of all the crystal's sites", "The residual resistivity of metals with Ir on sites of the host, about 3 for each 100 of all the crystal's sites"], "method": "The Kubo–Greenwood formula, summed by our own script on the levels and velocities of plane-wave PAW DFT in VASP 6.6.1, in r²SCAN, PBEsol and LDA, all on structures that PBEsol relaxed at 400 eV on 2×2×2 k-points. Each method has one self-consistent run on each cell, on 8 other inequivalent k-points, at 400 eV, with a Gaussian smearing of 0.1 eV and the PBE PAW datasets Cu and Ir. The runs have no spin, and no moments were tried. A periodic cell conducts perfectly by itself, so each one's conductivity, as a mean over directions, was summed with an added scattering rate η of 0.1 to 0.5 eV (a Lorentzian's half width), and fitted to 1/(ρ + aη) + cη. The result is the cells' mean ρ, and the extrapolation is our own. The atoms are at rest, so it leaves out phonons, as well as grain boundaries, surfaces, spin–orbit coupling and localisation beyond the cell.", "structures found by": "Three supercells of different shapes each had 208 Cu sites. In each, 6 random Cu atoms were replaced by Ir. Each cell was shaken and relaxed on the learned potential PET-MAD, and PBEsol then relaxed its atoms and its cell. The disorder is frozen in, and wasn't annealed. We didn't calculate whether the crystal would hold so much, or would hold it in this form, so a real film may instead have other defects, clusters or a second phase.", "our tests": "We compared about 680 of our results with about 3 defects for each 100 sites, in PBEsol, with the dilute limit by another method and program, which they needn't match exactly. In hosts with ample carriers, about 530 defects with no spin gave a median of 0.99 times that limit, with four fifths between 0.78 and 1.22 times, and all between 0.3 and 2.5. Another 70 weak scatterers, whose limit is under 5 µΩ·cm, gave 0.8 to 2.3 times, and 34 that were run with spin 0.2 to 1.9. In semimetals and other hosts with few carriers, 46 gave 0.1 to 3.3 times. That leaves out the cases that we call unresolved and ten whose guests lay in another place, and no larger amount was compared. The functionals share these errors, so their spread is no bound on them.", "lab check": "This method narrowly passed its lab check on crystals. r²SCAN (or PBEsol, for three with moments) was off by a factor of 1.32 on average, where our limit for passing is 1.35, against the measured residual resistivities of 21 crystals with 2 to 26% of vacancies or solutes. It gave 0.6 to 1.3 times the measured value, but 3.5 times for one nitride whose perfect crystal is unstable. It put in the right order all ten pairs that differ only in amount, and whose measured values differ by over 20%. None had interstitials or exchanged atoms, and none was of NiAl, TiN, Ru, Mo, Rh or Ir.", "results": {"r²SCAN": {"the residual resistivity, in µΩ·cm": 13.8, "the same from each cell alone, µΩ·cm": [17.4, 13.0, 11.1], "the same from η of 0.2 to 0.6 eV, µΩ·cm": 15.3, "the same for the perfect crystal, which should give zero, µΩ·cm": 0.0, "states at the Fermi level, per eV and atom": 0.3, "the perfect crystal's states there": 0.29}, "PBEsol": {"the residual resistivity, in µΩ·cm": 14.0, "the same from each cell alone, µΩ·cm": [18.0, 12.8, 11.3], "the same from η of 0.2 to 0.6 eV, µΩ·cm": 15.5, "the same for the perfect crystal, which should give zero, µΩ·cm": 0.0, "states at the Fermi level, per eV and atom": 0.31, "the perfect crystal's states there": 0.31}, "LDA": {"the residual resistivity, in µΩ·cm": 14.0, "the same from each cell alone, µΩ·cm": [18.0, 12.6, 11.3], "the same from η of 0.2 to 0.6 eV, µΩ·cm": 15.4, "the same for the perfect crystal, which should give zero, µΩ·cm": 0.0, "states at the Fermi level, per eV and atom": 0.31, "the perfect crystal's states there": 0.31}}, "the methods' range, as % of their mean": 1, "the resistivity over the number of defects for each 100 of all the sites, µΩ·cm": {"r²SCAN": 4.8, "PBEsol": 4.9, "LDA": 4.9}, "each element's rough share of the states at the Fermi level within the atoms' spheres, in r²SCAN, %": {"Cu": 88, "Ir": 12}, "the relaxed cells, in PBEsol": {"density, g/cm³": 9.79, "the perfect crystal's density, g/cm³": 9.37, "swelling over the perfect crystal with as many sites, % by volume (unsure by 0.5 points or more)": 1.3, "the largest principal strain of any cell against the perfect crystal, at equal volumes, % (unsure by up to 2 points)": 1.0, "rms move of the atoms from their sites, Å": 0.02, "shortest and typical distance from an atom of the first element to the nearest of the second, Å": {"Ir–Ir": [2.55, 3.97], "Ir–Cu": [2.53, 2.54], "Cu–Cu": [2.47, 2.5]}}, "the first cell": {"vectors, Å": [[3.563, -8.94, 8.944], [3.561, -7.15, -10.73], [12.484, 5.37, 0.002]], "atoms, Å": [["Cu", 16.05, -3.56, -8.92], ["Cu", 16.06, -5.37, -7.11], ["Cu", 16.04, -7.16, -5.35], ["Cu", 14.26, -10.71, -3.57], ["Cu", 16.04, -8.93, -3.57], ["Cu", 17.82, -7.15, -3.56], ["Cu", 14.26, -12.48, -1.77], ["Cu", 16.05, -10.7, -1.78], ["Cu", 17.83, -8.92, -1.78], ["Cu", 10.71, -5.35, -8.93], ["Cu", 12.47, -3.54, -8.93], ["Cu", 14.27, -1.77, -8.93], ["Cu", 8.93, -8.95, -7.12], ["Cu", 10.7, -7.15, -7.13], ["Cu", 12.46, -5.36, -7.12], ["Cu", 14.26, -3.56, -7.12], ["Cu", 8.91, -10.73, -5.35], ["Cu", 10.7, -8.94, -5.35], ["Cu", 12.48, -7.15, -5.34], ["Cu", 14.26, -5.36, -5.35], ["Cu", 16.04, -3.58, -5.35], ["Cu", 8.91, -12.51, -3.57], ["Cu", 10.69, -10.72, -3.57], ["Cu", 12.48, -8.94, -3.56], ["Cu", 14.26, -7.15, -3.57], ["Cu", 16.04, -5.36, -3.57], ["Cu", 8.9, -14.27, -1.78], ["Cu", 10.69, -12.5, -1.78], ["Cu", 12.47, -10.72, -1.78], ["Cu", 14.26, -8.93, -1.78], ["Cu", 16.04, -7.14, -1.78], ["Cu", 14.26, -10.71, 0.0], ["Cu", 16.05, -8.93, 0.01], ["Cu", 17.82, -7.13, 0.01], ["Cu", 5.31, -7.12, -8.91], ["Cu", 7.13, -5.31, -8.9], ["Cu", 8.92, -3.56, -8.93], ["Cu", 5.33, -8.95, -7.11], ["Cu", 7.14, -7.12, -7.11], ["Cu", 8.93, -5.35, -7.14], ["Cu", 10.7, -3.57, -7.15], ["Cu", 12.47, -1.78, -7.15], ["Cu", 14.25, 0.01, -7.15], ["Cu", 5.34, -10.74, -5.34], ["Cu", 7.13, -8.95, -5.36], ["Cu", 8.92, -7.15, -5.35], ["Cu", 10.69, -5.36, -5.35], ["Cu", 12.47, -3.58, -5.36], ["Cu", 14.25, -1.8, -5.38], ["Cu", 7.13, -10.73, -3.57], ["Cu", 8.91, -8.94, -3.57], ["Cu", 10.7, -7.15, -3.57], ["Cu", 12.48, -5.36, -3.57], ["Cu", 14.26, -3.58, -3.57], ["Cu", 7.12, -12.51, -1.78], ["Cu", 8.91, -10.72, -1.78], ["Cu", 10.69, -8.94, -1.79], ["Cu", 12.48, -7.15, -1.79], ["Cu", 14.26, -5.36, -1.78], ["Cu", 16.05, -3.58, -1.79], ["Cu", 7.11, -14.29, 0.02], ["Cu", 8.9, -12.5, 0.01], ["Cu", 10.69, -10.72, 0.01], ["Cu", 12.47, -8.93, 0.0], ["Cu", 14.26, -7.14, 0.0], ["Cu", 16.04, -5.35, 0.0], ["Cu", 12.48, -10.72, 1.79], ["Cu", 14.26, -8.93, 1.78], ["Cu", 16.04, -7.14, 1.78], ["Cu", 3.56, -7.15, -7.14], ["Cu", 5.34, -5.35, -7.14], ["Cu", 7.14, -3.56, -7.14], ["Cu", 5.35, -7.15, -5.36], ["Cu", 7.14, -5.36, -5.36], ["Cu", 8.92, -3.57, -5.36], ["Cu", 10.69, -1.79, -5.37], ["Cu", 12.45, 0.01, -5.39], ["Cu", 5.35, -8.95, -3.57], ["Cu", 7.13, -7.16, -3.58], ["Cu", 8.91, -5.37, -3.57], ["Cu", 10.69, -3.58, -3.57], ["Cu", 12.45, -1.81, -3.58], ["Cu", 5.34, -10.73, -1.79], ["Cu", 7.13, -8.94, -1.79], ["Cu", 8.91, -7.16, -1.79], ["Cu", 10.69, -5.36, -1.79], ["Cu", 12.47, -3.58, -1.78], ["Cu", 14.26, -1.81, -1.77], ["Cu", 7.13, -10.72, 0.0], ["Cu", 8.91, -8.94, 0.0], ["Cu", 10.69, -7.15, 0.0], ["Cu", 12.47, -5.36, 0.0], ["Cu", 14.26, -3.57, 0.0], ["Cu", 7.12, -12.5, 1.79], ["Cu", 8.91, -10.72, 1.79], ["Cu", 10.7, -8.93, 1.79], ["Cu", 12.48, -7.14, 1.78], ["Cu", 14.26, -5.35, 1.78], ["Cu", 16.04, -3.56, 1.78], ["Cu", 12.49, -8.93, 3.57], ["Cu", 14.26, -7.14, 3.56], ["Cu", 16.03, -5.34, 3.56], ["Cu", 3.58, -5.37, -5.39], ["Cu", 5.36, -3.57, -5.38], ["Cu", 7.14, -1.78, -5.37], ["Cu", 3.58, -7.17, -3.57], ["Cu", 5.36, -5.37, -3.59], ["Cu", 7.14, -3.58, -3.59], ["Cu", 8.92, -1.79, -3.59], ["Cu", 10.69, 0.0, -3.58], ["Cu", 12.44, 1.81, -3.59], ["Cu", 5.36, -7.16, -1.79], ["Cu", 7.13, -5.38, -1.79], ["Cu", 8.91, -3.58, -1.79], ["Cu", 10.68, -1.8, -1.79], ["Cu", 12.44, -0.01, -1.78], ["Cu", 5.35, -8.94, 0.0], ["Cu", 7.14, -7.16, 0.0], ["Cu", 8.92, -5.37, 0.0], ["Cu", 10.69, -3.58, 0.0], ["Cu", 12.47, -1.8, 0.0], ["Cu", 14.26, -0.01, 0.0], ["Cu", 5.34, -10.72, 1.78], ["Cu", 7.13, -8.93, 1.79], ["Cu", 8.92, -7.15, 1.79], ["Cu", 10.7, -5.36, 1.79], ["Cu", 12.48, -3.57, 1.78], ["Cu", 14.26, -1.79, 1.78], ["Cu", 7.13, -10.72, 3.57], ["Cu", 8.92, -8.93, 3.56], ["Cu", 10.71, -7.14, 3.57], ["Cu", 12.48, -5.34, 3.56], ["Cu", 14.26, -3.56, 3.57], ["Cu", 12.51, -7.13, 5.34], ["Cu", 14.26, -5.34, 5.35], ["Cu", 16.04, -3.55, 5.35], ["Cu", 17.81, -7.13, 3.55], ["Cu", 3.58, -3.59, -3.62], ["Cu", 5.37, -1.79, -3.61], ["Cu", 7.14, 0.0, -3.61], ["Cu", 3.59, -5.37, -1.78], ["Cu", 5.37, -3.6, -1.8], ["Cu", 7.14, -1.79, -1.8], ["Cu", 8.93, -0.02, -1.8], ["Cu", 10.69, 1.8, -1.79], ["Cu", 12.46, 3.59, -1.8], ["Cu", 3.57, -7.15, 0.0], ["Cu", 5.36, -5.38, 0.0], ["Cu", 7.15, -3.6, 0.0], ["Cu", 8.9, -1.8, 0.0], ["Cu", 10.69, -0.03, -0.01], ["Cu", 12.48, 1.78, -0.02], ["Cu", 5.34, -7.15, 1.78], ["Cu", 7.14, -5.37, 1.79], ["Cu", 8.91, -3.58, 1.79], ["Cu", 10.69, -1.79, 1.79], ["Cu", 12.5, -0.03, 1.79], ["Cu", 5.34, -8.93, 3.56], ["Cu", 7.13, -7.14, 3.56], ["Cu", 8.92, -5.35, 3.57], ["Cu", 10.7, -3.56, 3.57], ["Cu", 12.48, -1.79, 3.58], ["Cu", 14.26, -0.01, 3.59], ["Cu", 5.32, -10.72, 5.33], ["Cu", 7.12, -8.91, 5.32], ["Cu", 8.9, -7.13, 5.32], ["Cu", 10.71, -5.32, 5.34], ["Cu", 12.49, -3.56, 5.36], ["Cu", 14.26, -1.78, 5.37], ["Cu", 12.51, -5.32, 7.15], ["Cu", 14.27, -3.55, 7.16], ["Cu", 1.75, -3.58, -1.79], ["Cu", 5.37, 0.02, -1.82], ["Cu", 3.56, -3.63, 0.0], ["Cu", 5.42, -1.82, 0.01], ["Cu", 7.15, -0.01, 0.01], ["Cu", 8.92, 1.8, 0.0], ["Cu", 10.71, 3.61, -0.01], ["Cu", 3.56, -5.37, 1.79], ["Cu", 5.37, -3.61, 1.8], ["Cu", 7.14, -1.8, 1.8], ["Cu", 8.89, -0.02, 1.8], ["Cu", 3.56, -7.15, 3.57], ["Cu", 5.35, -5.37, 3.58], ["Cu", 7.14, -3.58, 3.58], ["Cu", 8.91, -1.79, 3.59], ["Cu", 10.69, -0.02, 3.61], ["Cu", 5.34, -7.14, 5.35], ["Cu", 7.13, -5.35, 5.35], ["Cu", 8.92, -3.57, 5.37], ["Cu", 10.7, -1.79, 5.38], ["Cu", 5.3, -8.9, 7.13], ["Cu", 7.13, -7.1, 7.12], ["Cu", 8.9, -5.33, 7.15], ["Cu", 1.71, -1.81, 0.0], ["Cu", 5.35, 1.81, 0.02], ["Cu", 1.76, -3.61, 1.81], ["Cu", 5.4, 0.03, 1.83], ["Cu", 3.56, -3.63, 3.62], ["Cu", 3.56, -5.38, 5.38], ["Cu", 3.56, -7.14, 7.16], ["Cu", 19.6, -10.7, -1.78], ["Ir", 14.25, 0.0, -3.58], ["Ir", 10.71, -7.12, 7.14], ["Ir", 3.57, -1.8, -1.82], ["Ir", 10.7, 1.78, 1.8], ["Ir", 3.56, 0.01, 0.01], ["Ir", 3.57, -1.81, 1.84]]}, "run_times": ["relaxations with the learned potential PET-MAD, and not DFT, 4 runs (208 atoms): 20 to 42 s each on 4 vCPUs (AMD EPYC, Intel Xeon).", "PBEsol relaxation, in VASP, 4 runs (208 atoms): 903 to 2,237 s each on 32 vCPUs (AMD EPYC, Intel Xeon).", "r²SCAN single point with optical matrix elements, in VASP, 6 runs (208 atoms): 2,275 to 4,953 s each on 32 vCPUs (AMD EPYC, Intel Xeon).", "PBEsol single point with optical matrix elements, in VASP, 6 runs (208 atoms): 2,152 to 4,859 s each on 32 vCPUs (AMD EPYC, Intel Xeon).", "LDA single point with optical matrix elements, in VASP, 6 runs (208 atoms): 2,284 to 4,200 s each on 32 vCPUs (AMD EPYC, Intel Xeon)."]}